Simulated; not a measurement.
{"formula": "CaHf2Zn9", "space_group": "R-3m", "property": "electric field gradients and quadrupole couplings", "method": {"name": "r²SCAN", "program": "dft", "known_error": "In our tests on 74 crystals, none a known magnet or with a U, 83 quadrupole couplings lay typically 10% from the measured ones, but small ones can be far off, and in four salts with nearly degenerate d orbitals Fe's Mössbauer splittings were mostly 1.6 to 3 times too large."}, "notes": ["The gradients are for atoms at rest. Vzz is the tensor's principal value of largest size. A coupling is the size of eQVzz/h, for the isotope's tabulated quadrupole moment Q (Stone, IAEA, INDC(NDS)-0833, 2021). A site's number counts its element's sites in the structure's order.", "Spin–orbit coupling is left out, which can move the gradients at and beside Hf. In our tests it moved some heavy elements' by next to nothing, and Bi's in Bi₂Se₃ by over half.", "The gradients are those of the magnetic state, whose order, uneven filling of the orbitals or slight distortion can give a site a gradient or an asymmetry that the structure's symmetry forbids. Where it makes a site's atoms differ, the largest is given. An NQR line leaves out the hyperfine field of that order, which would split it.", "The remaining notes are on the crystal's structure and ground state.", "r²SCAN can give a metal moments that are too large, or that the real one lacks, and can choose the wrong order."], "caution": "Some of these results are doubtful; see the notes after them.", "values": {"sites": {"Ca": {"Vzz_1e21_V_per_m2": 0.13, "asymmetry": 0.0, "isotope": "43Ca", "quadrupole_coupling_size_MHz": 0.13, "highest_NQR_line_MHz": 0.028}, "Hf": {"Vzz_1e21_V_per_m2": 11.8, "asymmetry": 0.0, "isotope": "177Hf", "quadrupole_coupling_size_MHz": 959, "highest_NQR_line_MHz": 206}, "Zn1": {"Vzz_1e21_V_per_m2": 3.13, "asymmetry": 0.0, "Vzz_axis": "along c", "isotope": "67Zn", "quadrupole_coupling_size_MHz": 9.24, "highest_NQR_line_MHz": 2.77}, "Zn2": {"Vzz_1e21_V_per_m2": -3.4, "asymmetry": 0.0, "Vzz_axis": "along c", "isotope": "67Zn", "quadrupole_coupling_size_MHz": 10.0, "highest_NQR_line_MHz": 3.01}, "Zn3": {"Vzz_1e21_V_per_m2": 2.19, "asymmetry": 0.11, "Vzz_axis": "at 34° to its shortest bond (to Zn)", "isotope": "67Zn", "quadrupole_coupling_size_MHz": 6.45, "highest_NQR_line_MHz": 1.93}}}, "structure": {"cell": {"a": 5.225, "c": 25.005}, "sites": [["Ca", "3a", 0, 0, 0], ["Hf", "6c", 0, 0, 0.1457], ["Zn", "3b", 0, 0, 0.5], ["Zn", "6c", 0, 0, 0.3352], ["Zn", "18h", 0.1631, 0.8369, 0.2479]], "relaxed_in": "r²SCAN", "starting_structure": "a calculated one from the Alexandria database"}, "ground_state": {"method": "r²SCAN", "program": "dft", "energy_above_hull_meV_per_atom": 7, "magnetic_order": "ferromagnetic"}, "notes_on_the_results": {"notes": ["At Ca and Hf, a coarser mesh of k-points may change the gradient by up to a quarter, or by 0.04 × 10²¹ V/m² where it is small."]}, "run_times": {"this_property": ["r²SCAN single point with electric field gradients, 2 runs (12 atoms, spin-polarised): 45 s (500 k-points) and 71 s (1,323 k-points) on 16 vCPUs (AMD EPYC)."]}}